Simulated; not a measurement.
{"formula": "NaLi4I5", "space_group": "I4/mmm", "property": "band gap", "method": {"name": "HSE06, without phonons or spin–orbit coupling, but for the values that name the coupling", "program": "dft"}, "notes": ["The change that spin–orbit coupling makes to the gap is from HSE06 made self-consistent with it."], "structure": {"cell": {"a": 4.303, "c": 30.162}, "sites": [["Na", "2a", 0, 0, 0], ["Li", "4e", 0, 0, 0.2014], ["Li", "4e", 0, 0, 0.3969], ["I", "2b", 0, 0, 0.5], ["I", "4e", 0, 0, 0.1043], ["I", "4e", 0, 0, 0.2989]], "relaxed_in": "r²SCAN+rVV10", "starting_structure": "a calculated one from the Alexandria database"}, "values": {"band_gap_eV": 5.15, "gap_type": "direct", "valence_top_at": "Γ", "conduction_bottom_at": "Γ", "least_direct_gap_eV": 5.15, "band_gap_with_spin_orbit_eV": 4.77, "least_direct_gap_with_spin_orbit_eV": 4.77}, "ground_state": {"method": "r²SCAN+rVV10", "program": "dft", "energy_above_hull_meV_per_atom": 11, "band_gap_eV": 4.92, "band_gap_with_spin_orbit_eV": 4.58, "magnetic_order": "none"}, "notes_on_the_results": {"on_the_method": {"known_error": "In our tests on ten ionic halides to which it gave 4 to 6 eV, HSE06 was 1.1 to 2.6 eV narrower than the measured band gap."}}, "run_times": {"this_property": ["HSE06 single point with band energies (10 atoms, 25 k-points, bands at 6 k-points): 16 s on 16 vCPUs (Intel Xeon).", "HSE06 single point (10 atoms, 25 k-points): 12 s on 16 vCPUs (Intel Xeon).", "HSE06+SOC single point (10 atoms, 25 k-points): 58 s on 16 vCPUs (Intel Xeon).", "Together these used 23 vCPU-minutes."]}}